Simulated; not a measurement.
{"formula": "LaVOTe2", "space_group": "C2/m", "property": "magnetic moments under pressure", "method": {"name": "r²SCAN, from cells of slightly less and more volume with the shape and atoms relaxed, at 0 K", "program": "dft", "known_error": "In our tests of r²SCAN on three strongly magnetic metals, the net moment's fall with pressure was within 12% of the measured one in two of them, but three times too small in YFe₂, and in 29 crystals whose d ln m/d ln V was 1 or more, another meta-GGA found no magnetic order in half, and typically differed by a factor of two in the rest."}, "notes": ["The values leave out spin–orbit coupling.", "The remaining notes are on the crystal's structure and ground state.", "r²SCAN can give a metal moments that are too large, or that the real one lacks, and can choose the wrong order."], "caution": "Some of these results are doubtful; see the notes after them.", "structure": {"cell": {"a": 12.17, "b": 4.11, "c": 9.229, "beta": 92.24}, "sites": [["La", "4i", 0.2178, 0, 0.3317], ["V", "2a", 0, 0, 0], ["V", "2d", 0, 0.5, 0.5], ["O", "4i", 0.3374, 0, 0.5503], ["Te", "4i", 0.0563, 0, 0.7029], ["Te", "4i", 0.357, 0, 0.9461]], "relaxed_in": "r²SCAN", "starting_structure": "a calculated one, made by putting other elements into a structure from the Materials Project or the Crystallography Open Database and relaxing it with the learned potential PET-OMat"}, "values": {"log_moment_slope_with_log_volume": 0.59, "hydrostatic_bulk_modulus_GPa": 62.6}, "ground_state": {"method": "r²SCAN", "program": "dft", "energy_above_hull_meV_per_atom": 58, "magnetic_order": "ferromagnetic", "kind_of_order_is_decided_in_this_method": false}, "notes_on_the_results": {"notes": ["With 2% less and more volume (steps of 0.02 in ln V), and the shape and atoms relaxed, in the same magnetic order, the pressure changes by +1.31 and −1.19 GPa, which is a bulk modulus of 62.6 GPa. Each 1% of volume changes a by 0.26%, b by 0.18% and c by 0.57%, and the angles too.", "The integral of the spin density's size, which is 0.56 μB per atom, changes by −1.26% when squeezed and by +1.10% when stretched, so d ln m/d ln V is 0.59. The net moment changes by −0.007 and +0.003 μB per formula unit.", "Its elastic constants didn't settle whether the structure is mechanically stable, and these results are for it with its symmetry kept.", "The remaining notes are on the crystal's structure and ground state.", "The magnetic order is undecided, since the lowest states are too close to rank with confidence."]}, "run_times": {"this_property": ["r²SCAN relaxation in a fixed cell, 9 runs (10 atoms, 384 k-points, spin-polarised): from 32 s (4 steps) to 3.9 min (6 steps) on 16 vCPUs, summing to 16 min."]}}